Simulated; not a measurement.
{"formula": "Nb3Mo5", "space_group": "Im-3m", "property": "relaxed structure and formation energy", "method": {"name": "r²SCAN", "program": "dft", "known_error": "On alloys and other crystals with few anions or none in our tests, it missed measured formation enthalpies by 0.05 eV per atom and volumes by 1.5% on average. Its competing phases and elements may have used one too. Put on one zero, their energies agreed within 0.13 meV per atom in nine of ten, but about one magnetic run in fifty ended in another state."}, "notes": ["A learned potential took the relaxation's first steps, and DFT finished it. No distortion of lower symmetry was looked for, except any that an order of spins or orbitals brings, so the crystal may be unstable against one.", "The hull is built from a list of measured and predicted phases of these elements, in the same method. Most of those were relaxed by a learned potential and then loosely by DFT, which in a few left the potential's cell as it was.", "In our tests the cohesive energies of 22 transition metals missed by 0.4 eV per atom on average, and a compound carries its elements' errors in proportion.", "The states at the Fermi level are averaged over about 0.1 eV.", "A label such as Mo1 counts that element's sites, in the structure's order.", "The formation energy is relative to bcc Nb and bcc Mo.", "Our list of phases has no other structure of this formula, so none was compared."], "structure": {"cell": {"a": 6.4}, "sites": [["Nb", "6b", 0, 0.5, 0.5], ["Mo", "2a", 0, 0, 0], ["Mo", "8c", 0.25, 0.25, 0.25]], "relaxed_in": "r²SCAN", "before_relaxation": {"source": "a calculated one from the Alexandria database", "space_group": "Im-3m", "cell": {"a": 6.431}, "sites": [["Nb", "6b", 0, 0.5, 0.5], ["Mo", "2a", 0, 0, 0], ["Mo", "8c", 0.25, 0.25, 0.25]]}}, "values": {"formation_energy_eV_per_atom": -0.113, "energy_above_hull_meV_per_atom": 10, "cohesive_energy_eV_per_atom": 6.04, "band_gap_eV": 0.0, "states_at_fermi_level_per_eV_per_atom": 0.48, "unenhanced_sommerfeld_coefficient_mJ_per_K2_per_mol_of_atoms": 1.14, "density_g_per_cm3": 9.61, "volume_Å3_per_atom": 16.39, "magnetic_order": "none", "dimensions_of_bonding": 3, "is_polar": false, "nearest_neighbours_Å": {"Mo–Mo": 2.77, "Nb–Mo": 2.77}, "neighbours": {"Nb": "10 Mo (8 at 2.77 and 2 at 3.20 Å) and 4 Nb at 3.20 Å", "Mo1": "8 Mo at 2.77 Å and 6 Nb at 3.20 Å", "Mo2": "8 Mo (2 at 2.77 and 6 at 3.20 Å) and 6 Nb at 2.77 Å"}, "lowest_mixture_of_other_formulas": [{"formula": "Nb2Mo3", "space_group": "I4/mmm", "share_of_atoms": 0.625, "formation_energy_eV_per_atom": -0.128, "structure_is_by_analogy": true}, {"formula": "NbMo2", "space_group": "I4/mmm", "share_of_atoms": 0.375, "formation_energy_eV_per_atom": -0.114, "structure_is_from": "OQMD"}], "energy_above_that_mixture_meV_per_atom": 10}, "notes_on_the_results": {"notes": ["The relaxed crystal is itself among the listed phases, one from Alexandria.", "No lower state came from starting with parallel spins. The first, coarse run had moments, which died in the relaxation."]}, "run_times": {"relaxation_and_ground_state": ["The learned potential PET-MAD, first guess at the structure, which DFT may not use (8 atoms): 13 s on 4 vCPUs (AMD EPYC).", "r²SCAN single point, 5 runs (8 atoms): from 6 s (7×7×7 k-mesh, light settings) to 8 s (9×9×9 k-mesh) on 4 vCPUs (AMD EPYC), summing to 35 s.", "r²SCAN relaxation, 2 runs (8 atoms, 7×7×7 k-mesh, spin-polarised, 5 steps): 7 to 8 s each on 16 vCPUs (AMD EPYC).", "r²SCAN single point with band energies (8 atoms, 7×7×7 k-mesh, bands at 72 k-points): 7 s on 4 vCPUs (AMD EPYC).", "Together these used 7.7 vCPU-minutes."]}}